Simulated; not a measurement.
{"what": "Modifying a surface, as before an etch: O replaced by 2 F, on fluorinated anatase TiO₂(001), with 4.7 terminal F per nm²", "coverage": "3 exchanges in the cell, which is 2.3 per nm², or 1/3 for each (1×1) cell of the unreconstructed face", "series": "The coverage changes, through 1, 2, 3, 4 and 6 in the cell.", "method": "Plane-wave PAW DFT in our DFT code, with a smooth cutoff centred on 570 eV, a Γ-centred 2×2 mesh, a dipole correction, and Gaussian smearing of 0.02 eV, extrapolated to zero. Slabs and gases were relaxed in r²SCAN+rVV10. RPBE, rev-vdW-DF2 and HSE06 are single points on the r²SCAN+rVV10 structures and lattice, and of those only rev-vdW-DF2 has dispersion. The cell keeps the untreated lattice, so a modified layer can be strained. Energies have no zero-point, thermal or spin–orbit terms, and none is a barrier. Each slab's energy had a search for lower electronic states, spin-polarised ones included (a lighter one in HSE06). Each gas is the lowest of a few shapes, in each functional's own lowest spin, which needn't be the measured ground state.", "starting_surface": "Ti₃₆F₁₂O₆₆, over 128.3 Å². The slab was cut from the bulk crystal, with 4 trilayers, of which the lowest 2 are held. In every third row of its Ti–O–Ti bridges each O was exchanged for two F, at places that were sought with the learned potential PET-MAD and ranked in r²SCAN+rVV10. Its back has the same ending, which is held too. The spacing of the opened rows is this cell's, and the slab leaves out the real clean face's reconstruction.", "search": "Basin hopping with short anneals, on the learned potentials PET-MAD-XS and PET-MAD-S (1.6), which have no spin, tried 9,867 structures, with the added atoms on the surface, in its bonds and beneath it. From the lowest, 200 more were tried on another learned potential. The surface's own atoms could move, but none was added or lost beyond the exchange, which fixes only the net composition. A structure didn't count if a molecule had come off, if two like added atoms had bonded, if one lay among the held atoms, or if it stood over 6 Å above the starting top. DFT calculated 20 of them and relaxed 20, with PET-MAD-S choosing the optimiser's steps. The lowest in this cell needn't be the real surface's form, nor one that it can reach.", "known_errors": "This surface's values haven't been checked against measurements. On elemental metals, r²SCAN+rVV10 overbound 14 measured adatoms by a mean 12% of their bonds (0.41 eV), and RPBE erred by 5%. Against nine measured enthalpies of reactions among main-group gases, the bare electronic energies were off by a mean 2% (0.16 eV) in r²SCAN+rVV10, 8% in RPBE, 5% in rev-vdW-DF2 and 2% in HSE06. Against four of tungsten's fluorides, which also lack spin–orbit coupling, r²SCAN+rVV10 overbound by a mean 7% (0.9 eV). Removal energies haven't been checked against measurements, and aren't etch rates. They can jump by several eV between coverages, with how well the hole heals. Of about 1,600 whose remaining atoms another calculation also reached, a fifth were over 10% lower with the rest in its lowest known form. RPBE's removal energies can be far below the others'. In one test each on Si, TiN and HfO₂, relaxing the slabs in RPBE at its own volume raised them by 1, 5 and 19% (up to 0.65 eV), which closed under a fifth of that difference. A second search, twice as hard and from another seed, ended over 0.05 eV a cell above or below the first in 3 of 78 plain overlayers, and in 33 of 76 rebuilt layers. Those 33 differed by a median 3% of the mean reaction energy (0.04 eV), and four by over 10%. On the same structures and one k-point, VASP differed from our DFT code by a mean 0.7% in both 173 reaction energies (0.01 eV) and 100 removal energies (0.03 eV). Lower structures can still have been missed. A rebuilt layer's shift of levels depends on the structure that its search ended in, which all the methods share. In 76 such layers a second search moved it by a mean 22% (0.24 eV) in r²SCAN+rVV10, and by up to 2 eV, with a change of sign. It moved 78 plain overlayers' shifts by a mean 4%, and seven of those by 0.05 to 0.5 eV.", "lowest_structure_in_r²SCAN+rVV10": "Back bonds broken in the cell, besides those of the atoms that were exchanged: 1. Added atoms that lie beneath a neighbour: 0. New bonds among the surface's own atoms: 1 Ti–O. A structure with no broken back bond, and no added atom beneath a neighbour, is within 0.01 eV for each added atom, which is too near to rank.", "reaction_energies_eV (negative is downhill)": [{"reaction": "O(surface) + 2 HF(g) → 2 F(surface) + H₂O(g)", "mean_from_the_starting_surface": {"r²SCAN+rVV10": -1.54, "RPBE": -0.76, "rev-vdW-DF2": -1.24, "HSE06": -1.12}, "methods_on_its_sign": "they agree", "mean_from_2_to_3_in_the_cell": {"r²SCAN+rVV10": -1.53, "RPBE": -0.72, "rev-vdW-DF2": -1.22, "HSE06": -1.1}}, {"reaction": "O(surface) + F₂(g) → 2 F(surface) + 1/2 O₂(g)", "mean_from_the_starting_surface": {"r²SCAN+rVV10": -4.68, "RPBE": -3.79, "rev-vdW-DF2": -4.24, "HSE06": -4.32}, "methods_on_its_sign": "they agree"}], "taking_off_an_atom": {"about": "The energy to take one atom of the surface into the gas, alone or with ligands from within 5 Å. PET-MAD-S ranked up to 12 unlike atoms that have enough within that reach, mostly with only their own and the nearest others, and DFT relaxed what the easiest of those left behind. That had no further search, so each value is an upper bound on its reaction's energy in this cell. A lone atom was taken from a modified site. Bonds and moves are net changes, since a like atom can drop into the hole. Only these products were tried.", "from_this_surface": [{"leaves_as": "TiF₄(g)", "its_unpaired_electrons_in_r²SCAN+rVV10": 0, "energy_eV": {"r²SCAN+rVV10": 4.98, "RPBE": 2.23, "rev-vdW-DF2": 4.11, "HSE06": 3.87}, "methods_on_the_sign": "they agree", "bonds_cut": {"Ti–O": 4, "Ti–F": 3}, "its_ligands": "It had 2 of its 4 ligands, and took 2 from other atoms.", "atoms_tried": 4, "largest_move_of_the_rest_Å": 1.36}]}, "the_modified_layer": {"about": "All in r²SCAN+rVV10, as means over each group. For the surface's own atoms, two numbers are the values before and after the modification. Bonds are judged by distance. A back bond joins two of the starting surface's atoms, other than H and terminal groups, and counts as broken once it's 25% longer or another atom has gone into it. ICOHP (more negative for a stronger covalent bond, and not a bond energy) and the bond order ICOBI come from our DFT code's own, still provisional projection, and compare only between bonds of the same elements. Bader's charges are left out where their basins are in doubt. Löwdin's depend on the projection, and show only trends. The starting surface already has atoms like the added ones, so which count as added, here and in the structure, goes only by matching their places, and differs from the net change. That also counts any contact that has only slipped across our limit for a bond, with hardly a move.", "added_atoms": [{"atoms": "4 F, bonded to 2 Ti", "height_over_those_Å": -0.09, "Bader_charge_e": -0.72, "Löwdin_charge_e": -0.47, "F–Ti": {"length_Å": 1.993, "range_Å": [1.87, 2.13], "ICOHP_eV": -3.27, "ICOBI": 0.39}}, {"atoms": "2 F, bonded to 1 Ti", "height_over_those_Å": 1.72, "Bader_charge_e": -0.59, "Löwdin_charge_e": -0.37, "F–Ti": {"length_Å": 1.753, "ICOHP_eV": -6.45, "ICOBI": 0.97}}], "net_change_in_the_count_of_F_atoms, by_their_bonds_to_atoms_other_than_H": {"F with 2": 6}, "lowest_and_highest_added_atom_over_the_starting_top_Å": [-1.66, 0.34], "mean_distance_to_the_nearest_like_added_atom_Å": {"F": 3.01}, "the_surface's_atoms": [{"atoms": "4 Ti, bonded to 1 F of the added atoms", "rise_Å": 0.01, "Bader_charge_e": [2.34, 2.4], "change_of_Löwdin_charge_e": 0.05, "back_bonds_an_atom": {"before": 4.2, "kept": 3.5, "lost_in_the_exchange": 0.8, "new": {"O": 0.2}}, "kept_back_bonds": {"to": "O", "length_Å": [1.939, 1.948], "ICOHP_eV": [-4.28, -4.28], "ICOBI": [0.637, 0.647]}}, {"atoms": "3 Ti, bonded to 2 F of the added atoms", "rise_Å": 0.16, "Bader_charge_e": [2.33, 2.44], "change_of_Löwdin_charge_e": 0.1, "back_bonds_an_atom": {"before": 4.7, "kept": 3.3, "broken": 0.3, "lost_in_the_exchange": 1.0}, "kept_back_bonds": {"to": "O", "length_Å": [1.925, 1.971], "ICOHP_eV": [-4.35, -3.98], "ICOBI": [0.637, 0.598]}}], "broken_back_bonds_in_the_cell": 1}, "levels_eV": {"about": "The edges are the highest filled and lowest empty levels on the mesh, from the vacuum over the top face. The whole slab's are often states of its untreated back, so the upper half's take only levels with a third or more of their weight above about the starting slab's middle, and can jump by 1 eV or more as a level crosses that share. They are a thin slab's, which may be surface states, and aren't the bulk's ionisation energy or electron affinity.", "edges": {"r²SCAN+rVV10": {"before": {"whole_slab": [-8.92, -6.04], "upper_half": [-8.92, -6.04]}, "after": {"whole_slab": [-8.88, -6.14], "upper_half": [-8.88, -6.14]}}, "HSE06": {"before": {"whole_slab": [-9.75, -5.72], "upper_half": [-9.75, -5.72]}, "after": {"whole_slab": [-9.7, -5.82], "upper_half": [-9.7, -5.82]}}}, "rise_of_the_vacuum_level_over_the_held_atoms'_potential": {"r²SCAN+rVV10": 0.08, "RPBE": 0.11, "rev-vdW-DF2": 0.1, "HSE06": 0.07}}, "other_structures": {"others_that_r²SCAN+rVV10_relaxed_to_within_0.01_to_0.2_eV_a_cell": 6, "some_with_other_sites_or_bonds (which needn't be the next lowest)": [{"r²SCAN+rVV10_energy_above_this_one_eV_a_cell": 0.03, "added_atoms": "4 F bonded to 2 Ti; 2 F bonded to 1 Ti. Broken bonds of the surface's own: 0."}]}, "structure": {"about": "Relaxed in r²SCAN+rVV10, in Cartesian Å, and without its 57 deepest atoms.", "cell": [[11.325, 0.0, 0.0], [0.0, 11.325, 0.0], [0.0, 0.0, 30.0]], "added": ["F 3.81 2.06 12.45", "F 11.27 1.64 12.43", "F 7.51 3.71 10.96", "F 11.28 0.01 10.47", "F 3.73 3.78 10.46", "F 7.50 7.56 10.46"], "others": ["F 0.03 9.60 12.46", "F 7.58 5.83 12.44", "F 7.49 9.18 12.43", "F 3.72 5.41 12.42", "O 0.05 3.91 10.99", "O 3.83 7.67 10.99", "O 7.60 0.13 10.98", "F 11.28 7.47 10.96", "F 3.73 11.26 10.95", "Ti 0.00 2.12 10.74", "Ti 7.56 9.66 10.74", "Ti 3.78 5.88 10.73", "Ti 11.29 9.48 10.71", "Ti 3.74 1.93 10.71", "Ti 7.52 5.70 10.70", "Ti 7.55 1.83 10.40", "Ti 3.78 9.37 10.40", "Ti 0.00 5.60 10.39", "O 1.89 1.88 10.27", "O 9.44 9.41 10.27", "O 5.66 5.65 10.25", "O 1.85 9.43 10.23", "O 5.62 1.90 10.23", "O 9.45 2.02 10.22", "O 5.68 9.55 10.22", "O 9.39 5.66 10.21", "O 1.90 5.78 10.19", "O 0.02 1.99 8.63", "O 11.29 9.27 8.63", "O 7.58 9.52 8.63", "O 3.74 1.74 8.63", "O 3.80 5.75 8.61", "O 7.52 5.50 8.61", "O 3.76 9.32 8.60", "O 7.54 1.80 8.60", "O 11.32 5.56 8.58", "Ti 1.88 1.86 8.25", "Ti 9.43 9.37 8.25", "Ti 9.55 1.87 8.24", "Ti 5.77 9.38 8.24", "Ti 5.65 5.61 8.23", "Ti 5.55 1.85 8.23", "Ti 1.77 9.37 8.23", "Ti 2.00 5.63 8.22", "Ti 9.32 5.61 8.21", "O 9.53 11.29 7.87", "O 1.81 11.28 7.87", "O 5.63 11.28 7.85", "O 5.75 7.51 7.82", "O 1.98 3.75 7.82", "O 9.36 7.49 7.82", "O 5.58 3.73 7.82", "O 1.85 7.50 7.80", "O 9.41 3.74 7.80"]}, "run_times": ["r²SCAN+rVV10 relaxation of the starting surface in our DFT code, with other functionals' single points (114 atoms): 867 s on 16 vCPUs (AMD EPYC).", "r²SCAN+rVV10 relaxations of a gas in our DFT code, with other functionals' single points, 5 runs (2 to 5 atoms): 143 to 1,851 s each on 8 vCPUs (AMD EPYC).", "relaxations with the treatment undone, on the learned potential PET-MAD-S (1.6): 131 s on 16 vCPUs (AMD EPYC).", "HSE06 single points in our DFT code, from r²SCAN+rVV10's states (114 atoms): 2,371 s on 32 vCPUs (Intel Xeon).", "basin hopping on the learned potentials PET-MAD-XS and PET-MAD-S (1.6), 2 runs (117 atoms): 1,710 to 2,206 s each on 16 vCPUs (AMD EPYC).", "random changes to structures, with no calculation: 8 s on 4 vCPUs (AMD EPYC).", "relaxations with a learned potential, and not DFT (117 atoms): 18 s on one shared H100.", "r²SCAN+rVV10 relaxations of a coverage's candidates in our DFT code, with other functionals' single points (117 atoms): 2,737 s on 16 vCPUs (AMD EPYC).", "r²SCAN+rVV10 relaxations of the surfaces that products leave behind, in our DFT code, with other functionals' single points (112 atoms): 3,766 s on 16 vCPUs (Intel Xeon).", "HSE06 single points in our DFT code, from r²SCAN+rVV10's states (112 atoms): 87 s on one H100."]}